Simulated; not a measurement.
{"formula": "In3AlAs4", "space_group": "P-43m", "property": "a dopant's or impurity's charge states, levels and formation energy", "of": {"defect": "Cu on In's site"}, "series": ["Guests on In's site in In3AlAs4 (P-43m)", "Cu on In's site in different crystals"], "results": {"r²SCAN+rVV10": {"method": {"name": "r²SCAN+rVV10 supercell at one k-point, searched from several starting structures in PBEsol, corrected for its size, and set against HSE06's band edges, with the energies of the states that are stable or nearly so from a larger supercell of 96 atoms at four k-points", "program": "VASP 6.6.1 for the supercells and the alignment of the band edges, and our DFT code for the host's permittivities, gap in HSE06 and competing phases, with our own scripts for the search, the relaxations and the size correction", "known_error": "As it's run here, against 45 measured levels of 3d metals on a site (19 in Si or Ge), this method was 0.21 eV off on average, or 17% of the gap (101% at worst), and mostly too high, where guessing mid-gap is 24% off. Any that it didn't find in the gap (8) count as at its edge. That missed our pass mark, since it often mistook the change from one guest to another. As it's run here, 30 levels of 3d metals were 0.19 eV from measured ones on average, or 22% of their mean depth, and mostly too high. Any that it didn't find in the gap (1) count as at its edge. The tests of the method as it's run here weren't blind: the calculation, and our rules for which values count, were refined after results on those cases had been seen, though nothing was fitted to them. With earlier builds and no larger supercell, a blind test passed our mark on 28 levels of Ti to Cu, nearly all in tetrahedral semiconductors, whose depths were 0.18 eV from measured ones on average (21% of the mean depth), though both in gaps of over 3.5 eV were 0.8 eV too high. Formation energies were checked only for 8 interstitial 3d metals in Si, and were 0.43 eV (16%) from measured ones on average, and mostly too low.", "formation_energies": "They are VASP's, all raised by 0.02 eV, which is our DFT code's difference from it on single points at a charge of −1, each with its own elements. That is because VASP's PAW files here are lighter."}, "values": {"host_band_gap_in_HSE06_eV": 1.04, "stable_charges": null, "transition_levels": [{"charges": "0/-1", "above_valence_band_eV": null, "below_conduction_band_eV": null}, {"charges": "-1/-2", "above_valence_band_eV": 0.8, "below_conduction_band_eV": 0.24}], "formation_energy_with_fermi_level_at_valence_band_top_eV": {"0": null, "-1": 1.76, "-2": 2.56}, "formation_energy_with_fermi_level_in_mid_gap_eV": null, "growth_for_these_energies": {"favours_the_defect": "most", "chemical_potentials_from_elements_at_0_K_eV": {"Cu": 0.0, "In": -0.72}, "in_equilibrium_with": ["the phases into which the crystal would decompose, in its place", "elemental As", "elemental Cu", "solid InAs from the Materials Project"]}, "unpaired_electrons": {"0": 2, "-1": 1, "-2": 0}, "capture_of_a_carrier": {"check_of_the_relaxation_energy": {"method": "r²SCAN+rVV10 in VASP, on its own structures, corrected for each cell's size", "in_the_first_supercell_at_one_k_point_eV": 0.1, "in_96_atoms_with_four_k_points_eV": 0.08}, "charge_before": -2, "captures": "hole", "zero_phonon_line_eV": 0.8, "relaxation_energy_eV": 0.1, "mean_phonon_energy_meV": null, "huang_rhys_factor": null, "classical_barrier_to_nonradiative_capture_eV": null, "emission_peak_if_radiative_eV": 0.7, "emission_width_at_300_K_eV": 0.17}}, "bader_charges": {"method": "Bader's partition of r²SCAN+rVV10's density in our DFT code, on VASP's structures and spins, in units of e. They are usually much smaller than formal charges.", "by_the_cell's_charge": {"0": {"guest": 0.31, "atom_that_it_replaces": 0.84, "nearest_neighbours": [{"element": "As", "count": 4, "mean_charge": -1.01, "in_the_perfect_crystal": -1.15}]}, "−1": {"guest": 0.3, "atom_that_it_replaces": 0.84, "nearest_neighbours": [{"element": "As", "count": 4, "mean_charge": -1.07, "in_the_perfect_crystal": -1.15}]}, "−2": {"guest": 0.22, "atom_that_it_replaces": 0.84, "nearest_neighbours": [{"element": "As", "count": 4, "mean_charge": -1.11, "in_the_perfect_crystal": -1.15}]}}}, "second_code": {"method": "Our DFT code repeated the stable states in r²SCAN+rVV10 as single points on VASP's structures and spins, with its own PAW files and its own energies of the elements. It then searched each for a lower electronic state, with the spin free and the atoms held. The structures, the band edges, any change in a larger supercell and any hydrogen-like estimate are taken from the first calculation, so those aren't checked.", "levels_above_valence_band": {"(−1/−2)": {"VASP_eV": 0.8, "dft_eV": 0.8, "difference_as_percent_of_the_gap": 0.3}}, "search_by_charge": {"0": "It found no state more than 0.05 eV lower.", "−1": "It found no state more than 0.05 eV lower.", "−2": "It found no state more than 0.05 eV lower."}}, "g0w0": {"method": "Our DFT code ran G₀W₀ from r²SCAN, without spin–orbit coupling, on the host's own cell, with a k-mesh of 3×3×3, and on the defect's closed shells, with the supercell's 48 sites and one k-point. A closed shell's quasiparticle gives the level with the atoms held, and our own code corrects that for the cell's size, taking its charge as a point. VASP's energy of the relaxation that follows is added where an electron leaves, and subtracted where one arrives. A level that takes several electrons at once is the mean of its steps. These levels weren't converged in the cell's size or checked against measurements, and a d or f level can depend strongly on the functional from which G₀W₀ starts.", "host's_gap_eV": 1.07, "levels": {"(−1/−2)": {"r²SCAN+rVV10's_level_as_percent_of_HSE06's_gap": 77, "G₀W₀'s_level_above_its_valence_band_eV": 0.82, "as_percent_of_its_gap": 77, "steps": [{"from_charge": -2, "to_charge": -1, "G₀W₀'s_level_with_the_atoms_held_eV": 0.65, "r²SCAN+rVV10's_relaxation_energy_eV": 0.1, "change_in_a_larger_supercell_eV": 0.07}]}}}}, "HSE06": {"method": {"name": "HSE06 supercell at one k-point, with the atoms relaxed from where r²SCAN+rVV10 left them after a search in PBEsol, and corrected for its size, with r²SCAN+rVV10's changes of energy in a larger supercell of 96 atoms at four k-points", "program": "Our DFT code, after the semilocal runs in VASP 6.6.1, with our own scripts for the search, the relaxations and the size correction", "known_error": "As it's run here, against 45 measured levels of 3d metals on a site (19 in Si or Ge), this method was 0.18 eV off on average, or 16% of the gap (101% at worst), where guessing mid-gap is 24% off. Any that it didn't find in the gap (7) count as at its edge. That missed our pass mark, since it often mistook the change from one guest to another. As it's run here, 30 levels of 3d metals were 0.18 eV from measured ones on average, or 21% of their mean depth. Any that it didn't find in the gap (5) count as at its edge. The tests of the method as it's run here weren't blind: the calculation, and our rules for which values count, were refined after results on those cases had been seen, though nothing was fitted to them."}, "values": {"host_band_gap_eV": 1.04, "stable_charges": null, "transition_levels": [{"charges": "0/-1", "above_valence_band_eV": null, "below_conduction_band_eV": null}, {"charges": "-1/-2", "above_valence_band_eV": 0.74, "below_conduction_band_eV": 0.3}], "capture_of_a_carrier": {"check_of_the_relaxation_energy": {"method": "r²SCAN+rVV10 in VASP, on its own structures, corrected for each cell's size", "in_the_first_supercell_at_one_k_point_eV": 0.1, "in_96_atoms_with_four_k_points_eV": 0.08}, "charge_before": -2, "captures": "hole", "zero_phonon_line_eV": 0.74, "relaxation_energy_eV": 0.12, "mean_phonon_energy_meV": 20, "huang_rhys_factor": 5.9, "classical_barrier_to_nonradiative_capture_eV": 0.84, "emission_peak_if_radiative_eV": 0.63, "emission_width_at_300_K_eV": 0.19}}}, "DD-RSH-CAM": {"method": {"name": "DD-RSH-CAM supercell at one k-point, with the atoms relaxed from where r²SCAN+rVV10 left them after a search in PBEsol, and also from where the other hybrid did, and corrected for its size, with r²SCAN+rVV10's changes of energy in a larger supercell of 96 atoms at four k-points", "program": "Our DFT code, after the semilocal runs in VASP 6.6.1, with our own scripts for the search, the relaxations and the size correction", "known_error": "As it's run here, against 42 measured levels of 3d metals on a site (19 in Si or Ge), this method was 0.23 eV off on average, or 19% of the gap (89% at worst), where guessing mid-gap is 24% off. Any that it didn't find in the gap (7) count as at its edge. That missed our pass mark, since it often mistook the change from one guest to another. It gave no value for 3 more. As it's run here, 27 levels of 3d metals were 0.44 eV from measured ones on average, or 51% of their mean depth. We count that as a miss. Any that it didn't find in the gap (7) count as at its edge. It gave no value for 3 more, which may be the harder ones. The tests of the method as it's run here weren't blind: the calculation, and our rules for which values count, were refined after results on those cases had been seen, though nothing was fitted to them."}, "values": {"host_band_gap_eV": 1.15, "stable_charges": null, "transition_levels": [{"charges": "0/-1", "above_valence_band_eV": null, "below_conduction_band_eV": null}]}}}, "explaining_quantities": {"about": "These are for the first supercell, and the charges that came out stable, except those whose energy is only an estimate. Each functional relaxes from the last one's structure, and stops once it's predicted to gain under 8 meV more (16 in r²SCAN, after its first step), so distances may be a few hundredths of an Å off its own minimum, or still the last one's. One k-point can split bonds that should be equal, by as much as 6% for a soft centre in a narrow gap, and so a splitting of that size doesn't show a real distortion. A guest's move off its site may be false too. Orbitals are Kohn–Sham ones at the supercell's one k-point, which misses the band edges, and count from that functional's own valence-band top with no correction for the cell's charge, so they aren't transition levels. The nearest atoms needn't all be bonded.", "host_band_edges_on_r²SCAN+rVV10's_structure_with_the_mean_potentials_aligned": {"r²SCAN+rVV10": {"valence_band_top_eV": 0.0, "conduction_band_bottom_eV": 0.74}, "HSE06": {"valence_band_top_eV": -0.17, "conduction_band_bottom_eV": 0.87}}, "host_static_permittivity_in_r²SCAN_principal_values": [13.6, 13.6, 13.6], "r²SCAN+rVV10": {"moments_and_shares": "within VASP's atomic spheres", "nearest_atoms_of_the_replaced_atom_Å": {"As": [2.62, 2.62, 2.62, 2.63]}, "by_charge": {"0": {"is_settled": false, "nearest_atoms_Å": {"As": [2.38, 2.39, 2.41, 2.42]}, "guest_off_its_site_Å": 0.05, "largest_move_of_a_host_atom_Å": 0.25, "the_cell's_moment_μB": 2, "moment_on_the_guest_μB": 0.34, "highest_filled_orbital": {"eV": -0.25, "percent_on_the_guest": 18}, "lowest_empty_orbital": {"eV": -0.07, "percent_on_the_guest": 27}}, "-1": {"is_settled": false, "nearest_atoms_Å": {"As": [2.4, 2.4, 2.4, 2.4]}, "guest_off_its_site_Å": 0.01, "largest_move_of_a_host_atom_Å": 0.25, "the_cell's_moment_μB": 1, "moment_on_the_guest_μB": 0.24, "highest_filled_orbital": {"eV": -0.07, "percent_on_the_guest": 24}, "lowest_empty_orbital": {"eV": 0.24, "percent_on_the_guest": 36}}, "-2": {"is_settled": false, "nearest_atoms_Å": {"As": [2.38, 2.38, 2.38, 2.39]}, "guest_off_its_site_Å": 0.01, "largest_move_of_a_host_atom_Å": 0.25, "the_cell's_moment_μB": 0, "highest_filled_orbital": {"eV": 0.3, "percent_on_the_guest": 44}, "lowest_empty_orbital": {"eV": 2.18, "percent_on_the_guest": 2}}}}, "HSE06": {"moments_and_shares": "Hirshfeld's and Voronoi's, in our DFT code", "nearest_atoms_of_the_replaced_atom_Å": {"As": [2.62, 2.62, 2.62, 2.63]}, "by_charge": {"0": {"is_settled": false, "nearest_atoms_Å": {"As": [2.39, 2.4, 2.44, 2.45]}, "guest_off_its_site_Å": 0.05, "largest_move_of_a_host_atom_Å": 0.23, "the_cell's_moment_μB": 2, "moment_on_the_guest_μB": 0.38, "highest_filled_orbital": {"eV": -0.35, "percent_on_the_guest": 8}, "lowest_empty_orbital": {"eV": 0.21, "percent_on_the_guest": 16}}, "-1": {"is_settled": false, "nearest_atoms_Å": {"As": [2.42, 2.42, 2.42, 2.42]}, "guest_off_its_site_Å": 0.01, "largest_move_of_a_host_atom_Å": 0.24, "the_cell's_moment_μB": 1, "moment_on_the_guest_μB": 0.3, "highest_filled_orbital": {"eV": -0.2, "percent_on_the_guest": 11}, "lowest_empty_orbital": {"eV": 0.6, "percent_on_the_guest": 28}}, "-2": {"is_settled": false, "nearest_atoms_Å": {"As": [2.4, 2.4, 2.4, 2.41]}, "guest_off_its_site_Å": 0.01, "largest_move_of_a_host_atom_Å": 0.23, "the_cell's_moment_μB": 0, "highest_filled_orbital": {"eV": 0.13, "percent_on_the_guest": 21}, "lowest_empty_orbital": {"eV": 2.53, "percent_on_the_guest": 1}}}}, "DD-RSH-CAM": {"moments_and_shares": "Hirshfeld's and Voronoi's, in our DFT code", "nearest_atoms_of_the_replaced_atom_Å": {"As": [2.62, 2.62, 2.62, 2.63]}, "by_charge": {"-1": {"is_settled": false, "nearest_atoms_Å": {"As": [2.48, 2.48, 2.48, 2.48]}, "guest_off_its_site_Å": 0.01, "largest_move_of_a_host_atom_Å": 0.17, "the_cell's_moment_μB": 1, "moment_on_the_guest_μB": 0.84, "highest_filled_orbital": {"eV": -0.34, "percent_on_the_guest": 4}, "lowest_empty_orbital": {"eV": 2.18, "percent_on_the_guest": 46}}}}}, "structure": {"host": {"relaxed_in": "r²SCAN+rVV10", "relaxed_by": "our DFT code", "cell": {"a": 5.973}, "sites": [["In", "3c", 0, 0.5, 0.5], ["Al", "1a", 0, 0, 0], ["As", "4e", 0.2392, 0.2392, 0.2392]], "starting_structure": "an ordered model of a disordered alloy, made by putting other elements into a structure from the Materials Project or the Crystallography Open Database and relaxing it with the learned potential PET-OMat"}, "defect_in_r²SCAN+rVV10": {"supercell_vectors_Å": [[-5.973, -5.973, 5.973], [-5.973, 5.973, 5.973], [-5.973, 0.0, -11.945]], "the_16_nearest_atoms_from_the_guest_by_charge_Å": {"0, not settled": [["As", 1.21, -1.41, -1.49], ["As", 1.18, 1.45, 1.49], ["As", -1.33, -1.39, 1.47], ["As", -1.31, 1.42, -1.46], ["In", 2.85, -2.9, -0.02], ["In", 2.86, 2.91, 0.02], ["In", -2.94, -2.9, 0.0], ["In", 2.88, 0.04, 2.96], ["In", -2.95, 2.91, -0.01], ["In", 2.89, -0.02, -2.98], ["Al", -0.05, -2.92, 2.97], ["Al", -0.02, 2.95, -2.96], ["Al", -0.03, -2.94, -2.99], ["In", -2.98, 0.02, -2.96], ["Al", -0.07, 2.97, 2.99], ["In", -2.99, -0.02, 2.98]], "-1, not settled": [["As", -1.21, 1.46, -1.46], ["As", -1.22, -1.46, 1.46], ["As", 1.24, -1.46, -1.45], ["As", 1.23, 1.46, 1.46], ["In", -2.88, 2.92, -0.04], ["In", -2.88, 0.02, -2.92], ["In", 2.9, 2.91, 0.03], ["In", -2.87, -2.95, 0.04], ["In", -2.88, -0.05, 2.94], ["In", 2.9, 0.02, 2.92], ["In", 2.9, -0.05, -2.94], ["In", 2.89, -2.95, -0.04], ["Al", 0.02, 2.97, -2.97], ["Al", 0.0, 2.97, 2.98], ["Al", 0.06, -2.98, -2.98], ["Al", -0.03, -2.99, 2.99]], "-2, not settled": [["As", -1.27, 1.42, -1.43], ["As", 1.27, 1.42, 1.43], ["As", 1.26, -1.44, -1.42], ["As", -1.26, -1.45, 1.42], ["In", 2.91, 2.91, 0.05], ["In", -2.91, 2.91, -0.05], ["In", 2.91, 0.04, 2.92], ["In", -2.91, 0.04, -2.92], ["In", 2.91, -0.09, -2.93], ["In", -2.91, -0.09, 2.93], ["Al", -0.03, 2.93, -2.93], ["Al", 0.03, 2.93, 2.94], ["In", 2.91, -2.96, -0.07], ["In", -2.92, -2.96, 0.07], ["Al", 0.06, -2.97, -2.94], ["Al", -0.06, -2.97, 2.95]]}}}, "notes": {"on all the methods": ["Charges from +4 to −4 were calculated, in a supercell of 48 atoms whose images lie 10.3 Å apart. There, at one mean-value k-point, away from Γ, VASP relaxed 47 defect structures with PBEsol, and then, with r²SCAN+rVV10, the best at each charge that the defect held. A relaxation stops, often at its first step in the second functional, once it is predicted to gain under 4 meV more in the first or 8 meV in the second (16 after its first step), and that gain is counted. One that runs out of steps may have up to 50 meV left. The size correction (after Kumagai and Oba) uses a static permittivity of 13.6. Of the structures in PBEsol, 16 began from random distortions, at charges of +1, 0, −1 and −2. Where PBEsol left other forms near the best there, the lowest few were relaxed in r²SCAN+rVV10 too. That stage found no clearly lower state that is counted.", "Only the nearest neighbours are listed, so longer bonds may be left out.", "Every value leaves out spin–orbit coupling, which in r²SCAN+rVV10 narrows the host's gap by 0.10 eV (14%).", "The host was relaxed with its symmetry kept. On a coarser k-mesh that both codes took, VASP's gap with the supercell's PAW files differs from our DFT code's in HSE06 by −0.013 eV (−1.3%), and in DD-RSH-CAM by −0.074 eV (−6.4%). The conduction-band bottom is set by our DFT code's gap, so depths below it from VASP's cells would change by as much against VASP's own.", "DD-RSH-CAM's share of exact exchange comes from the electronic permittivity in r²SCAN, and wasn't made self-consistent. Fitted to the screening in the random-phase approximation on r²SCAN's bands, its inverse range is 1.17 Å⁻¹.", "The search can still miss a lower structure. In 91 settled defects of a random sample, twelve further random starting structures at each charge that they held lowered the least energy at some Fermi level by over 0.1 eV in 11, in r²SCAN's first supercell. The median of those falls was 0.4 eV (17% of the gap), and the largest 1.9 eV. Counting unstable charges too, 27 of 424 states fell by over 0.1 eV. This record's values include no such further random structures.", "To scale any error here, 0.1 eV is 9.6% of this crystal's gap in HSE06. The tests and other runs of ours that the methods' notes cite mostly used earlier builds of the programs."], "on r²SCAN+rVV10": ["Aligned by the mean electrostatic potential, HSE06's valence-band top lies 0.17 eV below r²SCAN+rVV10's, and its conduction-band bottom 0.13 eV above r²SCAN+rVV10's, whose gap is 0.74 eV with the supercell's settings. Unless it is said below, a deep level stays put while those edges move, so its depth changes by that edge's shift.", "With r²SCAN+rVV10, VASP also relaxed the states that are stable or nearly so in a larger supercell, of 96 atoms whose images lie 14.6 Å apart, and corrected them likewise. That changed their energies by −0.11 eV at −1 and −0.03 eV at −2. In that cell they and the perfect crystal were last relaxed with four k-points in place of one, which by itself changed their energies by up to 0.02 eV. One more state was run in that cell, but at a charge of 0, a carrier that was held in the first cell didn't stay localised there by our test, which can be too strict, so its energy is less sure. The results include those changes, while the structures and the relaxation that follows a capture are the first cell's. Any other charge takes the change of the nearest one that was repeated. Counting from the valence-band top, the first cell alone gave (0/−1) at 0.17 eV; (−1/−2) at 0.73 eV. Not all of that is settled. A still larger cell might move the formation energy by up to as much again, either way.", "It isn't known whether the defect can turn positive.", "At a charge of −2, it has 4 As at 2.38 Å, where In had 4 As at 2.63 Å. At a charge of −1, with one unpaired electron and 36% of the atoms' spin on one Cu, it has 4 As at 2.40 Å, where In had 4 As at 2.63 Å. At a charge of 0, with two unpaired electrons and 39% of the atoms' spin on one Cu and one As, it has 4 As at 2.38 to 2.42 Å, where In had 4 As at 2.63 Å.", "These energies put the crystal 8 meV per atom above its competing phases of other formulas, which is within the functional's error, so it is taken as level with them, which narrows the chemical potentials' range or fixes them.", "At a charge of −2 the defect can capture a hole from the valence-band top, which frees 0.80 eV. The atoms then move, by 2.0 amu^½ Å in mass-weighted distance, and give 0.10 eV to phonons, so the emission peaks at 0.70 eV. Of that relaxation, 0.03 eV is the correction for the cell's size, mostly for the ions' polarisation beyond it. The motion and its forces are only those within the cell. They relax too little within the cell for the phonons' energy to be told from noise, but by a classical estimate the band is 0.17 eV wide at half its height at 300 K. As it came, that energy is 20 meV, for a Huang–Rhys factor of 5.0, which is only for information. The two states' parabolas cross 1.3 eV up, which is the classical barrier to capture without light. Any error in HSE06's gap passes into these energies. This isn't the light of a transition within Cu's own d or f shells, which wasn't calculated. With so little relaxation the barrier can't be told from noise either. In our tests of an earlier version of this method in GaN, emission peaks were 0.15 to 0.9 eV too low, or 4 to 26% of its gap.", "Where Cu has a partly filled d or f shell, its levels are less sure, since r²SCAN misplaces such a shell. That near the conduction-band bottom, and at so high a charge, (−1/−2) may not lie in the gap at all, given the error of the correction for the cell's size.", "At a charge of 0 the larger supercell gave no usable energy for its lowest state, so that charge's energy and levels aren't settled. That charge may be the lowest in mid-gap, so the energy there isn't settled.", "These numbers aren't settled, and are only for information. The charges that came out stable are 0, −1 and −2. With the Fermi level at the valence-band top, the formation energy came out at 1.60 eV at a charge of 0. Counted from the valence-band top, the runs put the level (0/−1) at 0.17 eV. In mid-gap the formation energy came out at 1.24 eV.", "With the Fermi level at the valence-band top, the formation energy is 4.64 eV at a charge of +4 and 3.65 eV at +3. By these runs those charges are never stable, and in a larger cell the defect may not keep them.", "At a charge of +2 and +1, where it isn't stable, the last carriers may be the band's own, which only so small a cell holds near the defect.", "The chemical potentials rest on energies at 0 K in r²SCAN+rVV10, by our DFT code, of the elements, the host and any competing phases, each relaxed within its symmetry and searched for lower magnetic states in small cells. Those phases were picked from lists of known and predicted crystals by earlier calculations and learned potentials' estimates, so one may have been missed. Unmeasured cells that seem to be only the host with a little of the guest weren't counted."], "on HSE06": ["Our DFT code then relaxed the perfect cell and eight of the defect's structures in HSE06, on the same lattice but without dispersion forces. The perfect cell's atoms hardly moved. The valence-band top and the gap of 1.04 eV are HSE06's by our DFT code for the crystal's own cell, whose atoms were relaxed likewise, but on a k-mesh and with its symmetry kept. That hardly changed the gap.", "The study in r²SCAN has these doubts. At a charge of 0 the larger supercell gave no usable energy for its lowest state, so that charge's energy and levels aren't settled. That charge may be the lowest in mid-gap, so the energy there isn't settled. The hybrid started only from its structures, so a level beside a charge of 0 isn't settled here either.", "At each structure's end our DFT code searched for a lower electronic state, with the net spin free. The atoms were held in that search, so it can miss a state that is lower only once they have moved. For the states that count it found none more than 0.03 eV lower.", "With r²SCAN+rVV10, VASP also relaxed the states that are stable or nearly so in a larger supercell, of 96 atoms whose images lie 14.6 Å apart, and corrected them likewise. That changed their energies by −0.11 eV at −1 and −0.03 eV at −2. In that cell they and the perfect crystal were last relaxed with four k-points in place of one, which by itself changed their energies by up to 0.02 eV. One more state was run in that cell, but at a charge of 0, a carrier that was held in the first cell didn't stay localised there by our test, which can be too strict, so its energy is less sure. HSE06 wasn't run in that cell, and its energies at those charges are given the same changes. Any other charge takes the change of the nearest one that was repeated.", "As the Fermi level rises through the gap, the defect's charge seems to go from 0 to −1, then −2. (0/−1) isn't settled, and came out 0.05 eV above the valence-band top and 0.98 eV below the conduction-band bottom. (−1/−2) lies 0.74 eV above the valence-band top and 0.30 eV below the conduction-band bottom. No positive state was found to be stable in the gap (though the crossing (+1/0) lies only 0.29 eV inside the valence band).", "Counting from the valence-band top, the study from r²SCAN+rVV10's energies, in the same gap, has (0/−1) at 0.17 eV; (−1/−2) at 0.80 eV. Not all of that study's levels are settled.", "At a charge of −2, it has 4 As at 2.40 Å, where In had 4 As at 2.63 Å. At a charge of −1, with one unpaired electron and 30% of the atoms' spin on one Cu, it has 4 As at 2.42 Å, where In had 4 As at 2.63 Å. At a charge of 0, with two unpaired electrons and 54% of the atoms' spin on one Cu and three As, it has 4 As at 2.39 to 2.45 Å, where In had 4 As at 2.63 Å.", "The defect's own relaxation in HSE06 gained 0.04 eV at +4, 0.02 eV at +3, 0.02 eV at +2, 0.03 eV at +1, 0.02 eV at 0, 0.02 eV at −1 and 0.02 eV at −2.", "At a charge of −2 the defect can capture a hole from the valence-band top, which frees 0.74 eV. The atoms then move, by 2.1 amu^½ Å in mass-weighted distance, and give 0.12 eV to phonons, so the emission peaks at 0.63 eV. Of that relaxation, 0.03 eV is the correction for the cell's size, mostly for the ions' polarisation beyond it. The motion and its forces are only those within the cell. By the forces that set off that motion, the phonons' mean energy is 20 meV, and so the Huang–Rhys factor is 5.9. That makes the band 0.11 eV wide at half its height in the cold, and 0.19 eV at 300 K. The two states' parabolas cross 0.84 eV up, which is the classical barrier to capture without light. Any error in HSE06's gap passes into these energies. Stiff modes rule the phonons' mean energy, so the Huang–Rhys factor is a lower bound. This isn't the light of a transition within Cu's own d or f shells, which wasn't calculated. This hybrid's light, as it's calculated here, wasn't checked against measurement.", "Where Cu has a partly filled d or f shell, its levels are less sure, since its starting structures and spins come from semilocal functionals, and a hybrid too can misplace such a shell. That near the conduction-band bottom, and at so high a charge, (−1/−2) may not lie in the gap at all, given the error of the correction for the cell's size."], "on DD-RSH-CAM": ["Our DFT code then relaxed the perfect cell and nine of the defect's structures in DD-RSH-CAM, on the same lattice but without dispersion forces. The perfect cell's atoms hardly moved. The valence-band top and the gap of 1.15 eV are DD-RSH-CAM's by our DFT code for the crystal's own cell, whose atoms were relaxed likewise, but on a k-mesh and with its symmetry kept. That hardly changed the gap. DD-RSH-CAM's share of exact exchange falls from 100% at short range to 9% at long range, which is the inverse of the crystal's electronic permittivity, and is half way between at 0.4 Å.", "The study in r²SCAN has these doubts. At a charge of 0 the larger supercell gave no usable energy for its lowest state, so that charge's energy and levels aren't settled. That charge may be the lowest in mid-gap, so the energy there isn't settled. The hybrid started only from its structures and what those became in the other hybrid, so a level beside a charge of 0 isn't settled here either.", "At each structure's end our DFT code searched for a lower electronic state, with the net spin free. The atoms were held in that search, so it can miss a state that is lower only once they have moved. At a charge of +2 it found a state 0.06 eV lower, with a net moment of 2.0 μB, which isn't counted, since a carrier is in a band or a wide orbital there, which gains too much by exchange with itself in so small a cell. At a charge of +1 it found a state 0.08 eV lower, with a net moment of 1.0 μB, which isn't counted, since a carrier is in a band or a wide orbital there, which gains too much by exchange with itself in so small a cell. At a charge of 0 the state that counts is that search's, with opposed moments and no net spin, and lies 0.06 eV below the state with two unpaired electrons from which the search began, which is part of its gain on relaxing.", "At a charge of 0 the defect was also relaxed from the structure and spin that it has in HSE06, which gave no clearly lower state that it holds tightly.", "With r²SCAN+rVV10, VASP also relaxed the states that are stable or nearly so in a larger supercell, of 96 atoms whose images lie 14.6 Å apart, and corrected them likewise. That changed their energies by −0.11 eV at −1 and −0.03 eV at −2. In that cell they and the perfect crystal were last relaxed with four k-points in place of one, which by itself changed their energies by up to 0.02 eV. One more state was run in that cell, but at a charge of 0, a carrier that was held in the first cell didn't stay localised there by our test, which can be too strict, so its energy is less sure. DD-RSH-CAM wasn't run in that cell, and its energies at those charges are given the same changes. Any other charge takes the change of the nearest one that was repeated.", "As the Fermi level rises through the gap, the defect's charge seems to go from 0 to −1. (0/−1) isn't settled: at a charge of 0, a further hole may well be held like the one before it, but this method can't show by how much. It isn't known whether the defect can turn positive.", "Counting from the valence-band top, the study from r²SCAN+rVV10's energies, in HSE06's gap of 1.0 eV, has (0/−1) at 0.17 eV; (−1/−2) at 0.80 eV. That puts (0/−1) 0.87 eV and (−1/−2) 0.24 eV below HSE06's conduction-band bottom. Not all of that study's levels are settled.", "At a charge of −1, with one unpaired electron and 84% of the atoms' spin on one Cu, it has 4 As at 2.48 Å, where In had 4 As at 2.63 Å.", "The defect's own relaxation in DD-RSH-CAM gained 0.06 eV at +4, 0.05 eV at +3, 0.04 eV at +2, 0.05 eV at +1, 0.21 eV at 0, 0.12 eV at −1 and 0.04 eV at −2.", "Where Cu has a partly filled d or f shell, its levels are less sure, since its starting structures and spins come from semilocal functionals, and a hybrid too can misplace such a shell.", "These further numbers aren't settled. By DD-RSH-CAM's own states, at +4, +3, +2, +1, 0, −1 and −2, (0/−1) lies 0.08 eV inside the valence band. The energy of so spread a hole depends on the cell. At its one k-point, the perfect crystal's highest filled level lies 0.50 eV below the valence-band top, and the hole gains up to 0.16 eV by exchange with itself."]}, "run_times": ["HSE06 single point, with a search for lower states, in our DFT code, 2 runs (48 atoms): 199 to 584 s each on 8 vCPUs (AMD EPYC, Intel Xeon).", "HSE06 relaxation, with a search for lower states, in our DFT code, 9 runs (48 atoms): 180 to 2,926 s each on 8 vCPUs (AMD EPYC, Intel Xeon).", "HSE06 band edges of the host in our DFT code, 2 runs (8 atoms): 14 to 26 s each on 16 vCPUs (AMD EPYC, Intel Xeon).", "HSE06 relaxation of the host's own cell in our DFT code (8 atoms): 22 s on 8 vCPUs (Intel Xeon).", "DD-RSH-CAM single point, with a search for lower states, in our DFT code (48 atoms): 219 s on 8 vCPUs (AMD EPYC).", "DD-RSH-CAM relaxation, with a search for lower states, in our DFT code, 10 runs (48 atoms): 167 to 8,555 s each on 8 vCPUs (AMD EPYC, Intel Xeon).", "DD-RSH-CAM band edges of the host in our DFT code, 2 runs (8 atoms): 13 to 25 s each on 16 vCPUs (AMD EPYC, Intel Xeon).", "DD-RSH-CAM relaxation of the host's own cell in our DFT code (8 atoms): 57 s on 8 vCPUs (Intel Xeon).", "HSE06 single point of a reference in our DFT code, 2 runs (1 atoms): 14 to 24 s each on 8 vCPUs (AMD EPYC).", "r²SCAN+rVV10 single point, with a search for lower states, in our DFT code, 4 runs (48 atoms): 86 to 183 s each on 8 vCPUs (AMD EPYC, Intel Xeon).", "r²SCAN+rVV10 single point of a reference in our DFT code, 2 runs (1 atoms): 3 s each on 8 vCPUs (AMD EPYC).", "G₀W₀ of the host in our DFT code (8 atoms): 19 s on 16 vCPUs (Intel Xeon).", "G₀W₀ of a doped supercell in our DFT code (48 atoms): 213 s on 16 vCPUs (Intel Xeon)."]}